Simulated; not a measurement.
{"formula": "InTe", "space_group": "Fm-3m", "property": "pair of antisites", "of": {"defect": "In and Te on each other's sites", "charge": 0}, "method": {"name": "r²SCAN+rVV10 supercell, relaxed in a fixed cell", "program": "dft", "known_error": "It wasn't checked against measurement; in seven tests a larger cell changed it by up to 0.34 eV, and may change it by more where the two atoms aren't neighbours or leave their sites."}, "notes": ["Two nearby atoms of unlike elements, from among In and Te, were exchanged in a supercell of 54 atoms that repeats every 13.1 Å, and all atoms were relaxed in the fixed cell.", "The values leave out spin–orbit coupling.", "The remaining notes are on the crystal's structure and ground state.", "The measured crystal that matches it was made under high pressure, and may be only metastable at normal pressure.", "A real form can lie above another if it is made at high pressure or temperature. DFT can also misrank two forms, as r²SCAN puts rutile above anatase, and hcp Co above bcc."], "caution": "The crystal's structure or ground state is in some doubt; see the notes after the results.", "structure": {"cell": {"a": 6.19}, "sites": [["In", "4a", 0, 0, 0], ["Te", "4b", 0.5, 0.5, 0.5]], "relaxed_in": "r²SCAN+rVV10", "starting_structure": "a measured one from the Crystallography Open Database"}, "values": {"energy_to_exchange_two_nearby_atoms_eV": 1.39}, "ground_state": {"method": "r²SCAN+rVV10", "program": "dft", "energy_above_hull_meV_per_atom": 48, "magnetic_order": "none"}, "notes_on_the_results": {"notes": ["The pair is In–Te (3.10 Å), whose exchange takes 1.39 eV.", "The mean distance to the atoms that were nearest to each site goes from 3.10 to 3.18 Å with Te on In's site (1 In and 5 Te, which end at 2.94 to 3.42 Å) and from 3.10 to 3.00 Å with In on Te's site (1 Te and 5 In).", "The final run's finer k-points raised the swap's energy by 0.56 eV, which is included. A learned potential (PET-OMat) gave DFT its first guess, and found no other low minimum by pushing the atoms around this pair, leaving aside any in which it goes back.", "The remaining notes are on the crystal's structure and ground state.", "The crystal lies 48 meV per atom above another structure of this formula, one built by analogy with a form of InSe, in space group R3m."]}, "run_times": {"this_property": ["The learned potential PET-OMat, relaxations of a supercell with an antisite pair (54 atoms, 1 defect position): 28 s on 16 vCPUs (AMD EPYC).", "r²SCAN+rVV10 relaxation in a fixed cell, 2 runs (54 atoms, 2×2×2 k-mesh): 25 s (4 steps) and 32 s (5 steps) on 16 vCPUs (AMD EPYC).", "r²SCAN+rVV10 single point, 2 runs (2 atoms): 4 s (6×6×6 k-mesh) and 5 s (15×15×15 k-mesh) on 4 vCPUs (AMD EPYC).", "r²SCAN+rVV10 single point (54 atoms, 5×5×5 k-mesh): 1.9 min on 16 vCPUs (AMD EPYC).", "Together these used 53 vCPU-minutes.", "Its runs, timed or not, include those on the perfect crystal."]}}